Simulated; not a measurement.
{"formula": "Mn2ZnAl", "space_group": "P4/mmm", "property": "electric field gradients and quadrupole couplings", "method": {"name": "r²SCAN", "program": "our DFT code", "known_error": "In our tests on 74 crystals, none a known magnet or with a U, 83 quadrupole couplings lay typically 10% from the measured ones, but small ones can be far off, and in four salts with nearly degenerate d orbitals Fe's Mössbauer splittings were mostly 1.6 to 3 times too large."}, "notes": ["The gradients are for atoms at rest. Vzz is the tensor's principal value of largest size. A coupling is the size of eQVzz/h, for the isotope's tabulated quadrupole moment Q (Stone, IAEA, INDC(NDS)-0833, 2021).", "The remaining notes are on the crystal's structure and ground state.", "r²SCAN can give a metal moments that are too large, or that the real one lacks, and can choose the wrong order.", "r²SCAN's large moments on Mn made several metals' volumes over 5% too large in our tests."], "caution": "Some of these results are doubtful; see the notes after them.", "structure": {"cell": {"a": 3.949, "c": 3.62}, "sites": [["Mn", "2e", 0, 0.5, 0.5], ["Zn", "1a", 0, 0, 0], ["Al", "1c", 0.5, 0.5, 0]], "relaxed_in": "r²SCAN", "starting_structure": "a calculated one from the Alexandria database"}, "values": {"sites": {"Mn": {"Vzz_1e21_V_per_m2": 3.41, "asymmetry": 0.12, "isotope": "55Mn", "quadrupole_coupling_size_MHz": 27.2, "highest_NQR_line_MHz": 8.14}, "Zn": {"Vzz_1e21_V_per_m2": -3.57, "asymmetry": 0.0, "isotope": "67Zn", "quadrupole_coupling_size_MHz": 10.5, "highest_NQR_line_MHz": 3.16}, "Al": {"Vzz_1e21_V_per_m2": 1.32, "asymmetry": 0.54, "Vzz_axis": "at right angles to c (towards a neighbouring Zn)", "isotope": "27Al", "quadrupole_coupling_size_MHz": 4.67, "highest_NQR_line_MHz": 1.33}}}, "ground_state": {"method": "r²SCAN", "program": "our DFT code", "energy_above_hull_meV_per_atom": 23, "magnetic_order": "antiferromagnetic"}, "repeats": [{"of": "a calculation of field gradients", "report": ["Electric field gradients at Al, by VASP in r²SCAN, for the crystal at rest. Vzz is the tensor's principal value of largest size, in 10²¹ V/m², and η its asymmetry. C_Q is the size of eQVzz/h, for ²⁷Al, which has spin 5/2 and Q = +146.6 mb. Every atom is held where it was in our DFT code's calculation of the field gradients.", "Al: Vzz = +1.30 at right angles to c (towards a neighbouring Zn) and η = 0.58, so ²⁷Al has C_Q = 4.60 MHz and its highest NQR line at 1.30 MHz.", "Vzz at other sites: Mn +3.43, Zn −3.23 to +0.11.", "In our tests in r²SCAN, gradients of over 10²¹ V/m² differed between the two codes by 2.5% in the median, and by 14% or more at one site in ten.", "The number of sites follows from the structure, which the repeat holds, so it isn't checked."]}], "notes_on_the_results": {"notes": ["By Löwdin's projections, Al's p orbital along the axis of Vzz holds 1.01 electrons, and the two across it 1.02 each on average. These counts move charge from anions to cations, so they compare only between sites with like neighbours, and to about 0.03 electron. In our tests an imbalance of under 0.2 electron followed the gradient poorly.", "At Mn and Zn, a coarser mesh of k-points may change the gradient by up to a quarter, or by 0.04 × 10²¹ V/m² where it is small.", "The gradients are those of the magnetic state, whose order, uneven filling of the orbitals or slight distortion can give a site a gradient or an asymmetry that the structure's symmetry forbids. Where it makes a site's atoms differ, the largest is given. Vzz runs from −3.57 to +0.05 at Zn. An NQR line leaves out the hyperfine field of that order, which would split it.", "The remaining notes are on the crystal's structure and ground state.", "Against the structure on which the magnetic orders were first compared, the lowest one's relaxation strains the crystal by up to 2.6%."]}, "run_times": {"this_property": ["Our DFT code, r²SCAN single point with electric field gradients, 2 runs (16 atoms, spin-polarised): 24 s (8×8×8 k-mesh) and 30 s (768 k-points) on 16 vCPUs (Intel Xeon).", "Our DFT code, r²SCAN single point (16 atoms, 10×10×10 k-mesh, spin-polarised): 63 s on 16 vCPUs (Intel Xeon).", "Together these used 31 vCPU-minutes."]}}